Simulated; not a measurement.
{"formula": "Tl2AgInF6", "space_group": "Fm-3m", "property": "spin–orbit splittings at the band edges", "method": {"name": "r²SCAN with spin–orbit coupling", "program": "dft", "known_error": "In our tests on 11 semiconductors with no atom heavier than tellurium, r²SCAN's split-off energies were typically 5% under the measured ones (in Carrier and Wei, arXiv:cond-mat/0403409), while its gaps are usually too narrow, and its spin splittings have had only one test against measurement (Sakano et al., arXiv:1205.3005)."}, "notes": ["The bands, and so the gap, were made self-consistent with spin–orbit coupling, with no atom moved.", "The crystal has an inversion, which with time reversal keeps every level twofold, so no band's spins are split.", "The remaining notes are on the crystal's structure and ground state.", "r²SCAN puts Cu's and Ag's filled d levels too high, so such a compound's gap is typically 1 to 2 eV too narrow, and can close.", "With spin–orbit coupling a gap in r²SCAN is usually too narrow, so it needn't be nearer the real one than the gap without."], "values": {"r²SCAN_gap_without_the_coupling_eV": 2.61, "r²SCAN_gap_with_the_coupling_eV": 2.4, "valence_top_at": "X", "conduction_bottom_at": "X", "valence_spin_splitting_meV": 0, "valence_spin_splitting_coefficient_α_eV_Å": 0, "conduction_spin_splitting_meV": 0, "conduction_spin_splitting_coefficient_α_eV_Å": 0}, "structure": {"cell": {"a": 8.891}, "sites": [["Tl", "8c", 0.25, 0.25, 0.25], ["Ag", "4a", 0, 0, 0], ["In", "4b", 0.5, 0.5, 0.5], ["F", "24e", 0.267, 0, 0]], "relaxed_in": "r²SCAN", "starting_structure": "a calculated one from the Alexandria database"}, "ground_state": {"method": "r²SCAN", "program": "dft", "energy_above_hull_meV_per_atom": 15, "magnetic_order": "none"}, "notes_on_the_results": {"notes": ["Without the coupling, neither edge is a threefold level that lies clear of the other bands, so no split-off energy is given.", "The remaining notes are on the crystal's structure and ground state.", "The crystal lies 15 meV per atom above another structure of this formula, one from OQMD in space group R-3."]}, "run_times": {"this_property": ["r²SCAN+SOC single point with band energies (10 atoms, 4×4×4 k-mesh, with a search for the band edges over many further k-points): 7 s on 16 vCPUs (Intel Xeon)."]}}